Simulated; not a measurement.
{"formula": "La3C3Cl2", "space_group": "P2_1/c", "property": "surface energy and work function", "of": {"face": "(0 1 0)", "termination": "C, with Cl at 0.24 Å beneath it as cut"}, "method": {"name": "r²SCAN on a slab", "program": "dft", "known_error": "In our r²SCAN tests, work functions were 0.2 eV too low on average and up to 0.7 (37 faces of 16 crystals), and five elements' mean surface energies within 21% of measurement; compounds' are untested."}, "notes": ["The surface stress is rough: in our test on one face of a metal, it went from 0.8 to 1.9 N/m with the mesh and the thickness.", "The cut breaks 11.4 La–C (2.46 to 2.80 Å) and 3.8 La–Cl (2.94 Å) bonds per nm², besides 3.8 La–Cl (3.90 Å) contacts, for the two new faces together.", "The slab is bare and stoichiometric. A learned potential (PET-OMat) chose its cut and starting positions, from which r²SCAN relaxed it. A reconstruction may have been missed, and no other thickness was tried."], "structure": {"cell": {"a": 7.8, "b": 12.947, "c": 6.974, "beta": 104.27}, "sites": [["La", "4e", 0.1183, 0.1785, 0.3657], ["La", "4e", 0.1907, 0.0072, 0.8766], ["La", "4e", 0.2652, 0.6507, 0.8639], ["C", "4e", 0.0051, 0.6324, 0.5278], ["C", "4e", 0.0585, 0.5295, 0.9712], ["C", "4e", 0.1133, 0.7043, 0.4784], ["Cl", "4e", 0.3846, 0.1856, 0.7631], ["Cl", "4e", 0.4494, 0.0574, 0.2622]], "relaxed_in": "r²SCAN", "starting_structure": "a calculated one from the Materials Project", "slab": {"atoms": 32, "thickness_A": 12.9, "surface_cell": {"a": 6.97, "b": 7.8, "gamma": 104.3}}}, "values": {"surface_energy_J_per_m2": 0.89, "work_function_eV": 2.21, "tensile_surface_stress_averaged_over_directions_N_per_m": 0.0, "outer_atoms_move_out_from_slab_middle_A": {"C": -0.39}}, "ground_state": {"method": "r²SCAN", "program": "dft", "energy_above_hull_meV_per_atom": 0, "magnetic_order": "none"}, "notes_on_the_results": {"notes": ["The slab has a gap of 0.15 eV, at whose middle the Fermi level is taken."]}, "run_times": {"this_property": ["The learned potential PET-OMat, first guess at the structure, which DFT may not use (32 atoms): 11 s on 4 vCPUs (AMD EPYC).", "The learned potential PET-OMat, screening and relaxations of candidate slabs, 5 runs: from 8 s (at most 112 atoms) to 7.9 min (at most 112 atoms, 13 faces) on 16 vCPUs (Intel Xeon), summing to 15 min.", "r²SCAN relaxation in a fixed cell, 3 runs (cell with vacuum): from 1.7 min (64 atoms, 18 k-points, 6 steps) to 5.2 min (128 atoms, 6 k-points, 7 steps) on 16 vCPUs (Intel Xeon), summing to 8.8 min.", "r²SCAN single point, 6 runs: from 91 s (64 atoms, 40 k-points, cell with vacuum) to 6.2 min (32 atoms, 345 k-points) on 16 vCPUs (Intel Xeon), summing to 19 min.", "r²SCAN single point with band energies (32 atoms, 56 k-points, bands at 20 k-points, cell with vacuum): 2.8 min on 16 vCPUs (Intel Xeon).", "Together these used 12 vCPU-hours.", "These runs were for 3 cuts of its faces together."]}}